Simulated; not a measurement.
{"formula": "Ge4SeS3", "space_group": "P-1", "property": "a dopant's or impurity's charge states, levels and formation energy", "of": {"defect": "Ag on Ge's site", "site": ["Ge", "2i", 0.3783, 0.2491, 0.8775]}, "series": ["Guests on Ge's site in Ge4SeS3 (P-1)", "Ag on Ge's site in different crystals"], "results": {"r²SCAN+rVV10": {"method": {"name": "r²SCAN+rVV10 supercell at one k-point, searched from several starting structures in PBEsol, with more supplied afterwards, corrected for its size, and set against HSE06's band edges, with the energies of the states that are stable or nearly so from a larger supercell of 144 atoms at four k-points", "program": "VASP 6.6.1 for the supercells and the alignment of the band edges, and our DFT code for the host's permittivities, gap in HSE06 and competing phases, with our own scripts for the search, the relaxations and the size correction", "known_error": "As it's run here, against 33 measured levels of 4d and 5d metals on a site (21 in Si or Ge), this method was 0.18 eV off on average, or 14% of the gap (35% at worst), and mostly too high, where guessing mid-gap is 26% off. Any that it didn't find in the gap (5) count as at its edge. That passed our mark. As it's run here, 23 levels of single acceptors were 0.20 eV from measured ones on average, or 48% of their mean depth, and mostly too deep. It gave no value for 1 more, which may be the harder ones. The tests of the method as it's run here weren't blind: the calculation, and our rules for which values count, were refined after results on those cases had been seen, though nothing was fitted to them. With earlier builds and no larger supercell, a blind test missed our pass mark on 15 acceptors, whose depths were 0.20 eV from measured ones on average (75% of the mean depth), and mostly too large. Formation energies were checked only for 8 interstitial 3d metals in Si, and were 0.43 eV (16%) from measured ones on average, and mostly too low.", "formation_energies": "They are VASP's, all raised by 0.01 eV, which is our DFT code's difference from it on single points at a charge of −1, each with its own elements. That is because VASP's PAW files here are lighter."}, "values": {"host_band_gap_in_HSE06_eV": 1.62, "stable_charges": [0, -1, -3], "further_charges_may_be_stable": true, "transition_levels": [{"charges": "0/-1", "rests_on": "a hydrogen-like model with r²SCAN's band mass", "above_valence_band_eV": 0.04, "below_conduction_band_eV": 1.57, "kind": "shallow acceptor"}, {"charges": "-1/-3", "above_valence_band_eV": 1.5, "below_conduction_band_eV": 0.12}], "formation_energy_with_fermi_level_at_valence_band_top_eV": {"0": 0.95, "-1": 0.99, "-3": 3.99}, "formation_energy_with_fermi_level_in_mid_gap_eV": 0.18, "growth_for_these_energies": {"favours_the_defect": "most", "chemical_potentials_from_elements_at_0_K_eV": {"Ag": 0.0, "Ge": 0.0}, "in_equilibrium_with": ["the phases into which the crystal would decompose, in its place", "elemental Ag", "elemental Ge"]}}, "bader_charges": {"method": "Bader's partition of r²SCAN+rVV10's density in our DFT code, on VASP's structures and spins, in units of e. They are usually much smaller than formal charges.", "by_the_cell's_charge": {"−1": {"guest": 0.41, "atom_that_it_replaces": 0.86, "nearest_neighbours": [{"element": "S", "count": 3, "mean_charge": -0.86, "in_the_perfect_crystal": -0.86}]}, "−3": {"guest": 0.14, "atom_that_it_replaces": 0.86, "nearest_neighbours": [{"element": "Ge", "count": 2, "mean_charge": 0.62, "in_the_perfect_crystal": 0.83}, {"element": "S", "count": 3, "mean_charge": -0.9, "in_the_perfect_crystal": -0.86}]}}}, "second_code": {"method": "Our DFT code repeated the stable states in r²SCAN+rVV10 as single points on VASP's structures and spins, with its own PAW files and its own energies of the elements. It then searched each for a lower electronic state, with the spin free and the atoms held. The structures, the band edges, any change in a larger supercell and any hydrogen-like estimate are taken from the first calculation, so those aren't checked.", "formation_energy_from_the_elements_in_mid_gap": {"VASP_eV": 0.18, "dft_eV": 0.18, "difference_as_percent": 3.4}, "search_by_charge": {"−1": "It found no state more than 0.05 eV lower.", "−3": "It found no state more than 0.05 eV lower."}}}, "HSE06": {"method": {"name": "HSE06 supercell at one k-point, with the atoms relaxed from where r²SCAN+rVV10 left them after a search in PBEsol, and from the structures that were supplied afterwards, and corrected for its size, with r²SCAN+rVV10's changes of energy in a larger supercell of 144 atoms at four k-points", "program": "Our DFT code, after the semilocal runs in VASP 6.6.1, with our own scripts for the search, the relaxations and the size correction", "known_error": "As it's run here, against 33 measured levels of 4d and 5d metals on a site (21 in Si or Ge), this method was 0.12 eV off on average, or 10% of the gap (32% at worst), and mostly too high, where guessing mid-gap is 26% off. Any that it didn't find in the gap (6) count as at its edge. That passed our mark. As it's run here, 22 levels of single acceptors were 0.12 eV from measured ones on average, or 29% of their mean depth. It gave no value for 2 more, which may be the harder ones. The tests of the method as it's run here weren't blind: the calculation, and our rules for which values count, were refined after results on those cases had been seen, though nothing was fitted to them."}, "values": {"host_band_gap_eV": 1.64, "stable_charges": null, "transition_levels": [{"charges": "0/-1", "above_valence_band_eV": null, "below_conduction_band_eV": null}, {"charges": "-1/-3", "above_valence_band_eV": null, "below_conduction_band_eV": null}]}}, "DD-RSH-CAM": {"method": {"name": "DD-RSH-CAM supercell at one k-point, with the atoms relaxed from where r²SCAN+rVV10 left them after a search in PBEsol, and from the structures that were supplied afterwards, and corrected for its size, with r²SCAN+rVV10's changes of energy in a larger supercell of 144 atoms at four k-points", "program": "Our DFT code, after the semilocal runs in VASP 6.6.1, with our own scripts for the search, the relaxations and the size correction", "known_error": "As it's run here, against 31 measured levels of 4d and 5d metals on a site (21 in Si or Ge), this method was 0.17 eV off on average, or 13% of the gap (32% at worst), and mostly too high, where guessing mid-gap is 25% off. Any that it didn't find in the gap (6) count as at its edge. That passed our mark. It gave no value for 2 more. As it's run here, 20 levels of single acceptors were 0.53 eV from measured ones on average, or 122% of their mean depth, and mostly too deep. We count that as a miss. It gave no value for 4 more, which may be the harder ones. The tests of the method as it's run here weren't blind: the calculation, and our rules for which values count, were refined after results on those cases had been seen, though nothing was fitted to them."}, "values": {"host_band_gap_eV": 1.57, "stable_charges": [0, -1], "transition_levels": [{"charges": "0/-1", "rests_on": "a hydrogen-like model with r²SCAN's band mass", "above_valence_band_eV": 0.04, "below_conduction_band_eV": 1.53, "kind": "shallow acceptor"}]}}}, "formation_energy_from_the_elements_in_mid_gap": {"about": "The guest comes from its element at 0 K, and any atom that it replaces returns to its own, so no compound limits their chemical potentials. The Fermi level is in the middle of HSE06's gap, and each method has its own lowest charge there. The elements have r²SCAN's structures and magnetic orders in each method, but for weak moments and moves worth under 0.05 eV, and any change that r²SCAN found in a larger supercell is added in each. Unless it's noted otherwise, the r²SCAN and rev-vdW-DF2 values are VASP's, shifted by our DFT code's difference from it on single points in r²SCAN. The HSE06 value comes from the same code and supercells as its levels, with no dispersion forces. The rev-vdW-DF2 value comes from single points in VASP on r²SCAN's structures and spins, at each charge within 0.5 eV of the lowest in r²SCAN. HSE06's and rev-vdW-DF2's formation energies haven't been checked against measurements.", "r²SCAN+rVV10": {"program": "VASP, shifted towards our DFT code", "charge": -1, "energy_eV": 0.18}, "HSE06": {"no_value": "It isn't settled in this method."}, "rev-vdW-DF2": {"program": "VASP, shifted towards our DFT code", "charge": -1, "energy_eV": 0.56}, "agreement": {"on_the_sign": "they agree", "spread_eV": 0.38, "spread_as_percent_of_the_mean_size": 103}}, "explaining_quantities": {"about": "These are for the first supercell, and the charges that came out stable, except those whose energy is only an estimate. Each functional relaxes from the last one's structure, and stops once it's predicted to gain under 8 meV more (16 in r²SCAN, after its first step), so distances may be a few hundredths of an Å off its own minimum, or still the last one's. One k-point can split bonds that should be equal, by as much as 6% for a soft centre in a narrow gap, and so a splitting of that size doesn't show a real distortion. A guest's move off its site may be false too. Orbitals are Kohn–Sham ones at the supercell's one k-point, which misses the band edges, and count from that functional's own valence-band top with no correction for the cell's charge, so they aren't transition levels. The nearest atoms needn't all be bonded.", "host_band_edges_on_r²SCAN+rVV10's_structure_with_the_mean_potentials_aligned": {"r²SCAN+rVV10": {"valence_band_top_eV": 0.0, "conduction_band_bottom_eV": 1.24}, "HSE06": {"valence_band_top_eV": -0.19, "conduction_band_bottom_eV": 1.43}}, "host_static_permittivity_in_r²SCAN_principal_values": [16.8, 17.2, 20.9], "r²SCAN+rVV10": {"moments_and_shares": "within VASP's atomic spheres", "nearest_atoms_of_the_replaced_atom_Å": {"S": [2.44, 2.44, 2.45]}, "by_charge": {"-1": {"nearest_atoms_Å": {"S": [2.5, 2.5, 2.51]}, "guest_off_its_site_Å": 0.4, "largest_move_of_a_host_atom_Å": 0.28, "the_cell's_moment_μB": 0, "highest_filled_orbital": {"eV": -0.14, "percent_on_the_guest": 4}, "lowest_empty_orbital": {"eV": 1.35, "percent_on_the_guest": 1}}, "-3": {"nearest_atoms_Å": {"Ge": [2.6, 2.6], "S": [2.61, 2.63, 2.71, 3.25]}, "guest_off_its_site_Å": 0.22, "largest_move_of_a_host_atom_Å": 0.89, "the_cell's_moment_μB": 0, "highest_filled_orbital": {"eV": 0.52, "percent_on_the_guest": 14}, "lowest_empty_orbital": {"eV": 1.39, "percent_on_the_guest": 1}}}}, "HSE06": {"moments_and_shares": "Hirshfeld's and Voronoi's, in our DFT code", "nearest_atoms_of_the_replaced_atom_Å": {"S": [2.43, 2.44, 2.44]}, "by_charge": {"0": {"is_settled": false, "nearest_atoms_Å": {"S": [2.57, 2.59, 2.72, 3.06], "Ge": [3.11, 3.17]}, "guest_off_its_site_Å": 0.39, "largest_move_of_a_host_atom_Å": 0.26, "the_cell's_moment_μB": 1, "moment_on_the_guest_μB": 0.02, "highest_filled_orbital": {"eV": -0.13, "percent_on_the_guest": 1}, "lowest_empty_orbital": {"eV": 0.14, "percent_on_the_guest": 2}}, "-1": {"is_settled": false, "nearest_atoms_Å": {"S": [2.5, 2.5, 2.51]}, "guest_off_its_site_Å": 0.38, "largest_move_of_a_host_atom_Å": 0.27, "the_cell's_moment_μB": 0, "highest_filled_orbital": {"eV": -0.16, "percent_on_the_guest": 2}, "lowest_empty_orbital": {"eV": 1.75, "percent_on_the_guest": 1}}, "-3": {"is_settled": false, "nearest_atoms_Å": {"S": [2.61, 2.63, 2.71], "Ge": [2.63, 2.63]}, "guest_off_its_site_Å": 0.2, "largest_move_of_a_host_atom_Å": 0.91, "the_cell's_moment_μB": 0, "highest_filled_orbital": {"eV": 0.56, "percent_on_the_guest": 11}, "lowest_empty_orbital": {"eV": 1.79, "percent_on_the_guest": 0}}}}, "DD-RSH-CAM": {"moments_and_shares": "Hirshfeld's and Voronoi's, in our DFT code", "nearest_atoms_of_the_replaced_atom_Å": {"S": [2.44, 2.44, 2.45]}, "by_charge": {"-1": {"nearest_atoms_Å": {"S": [2.52, 2.52, 2.53]}, "guest_off_its_site_Å": 0.35, "largest_move_of_a_host_atom_Å": 0.28, "the_cell's_moment_μB": 0, "highest_filled_orbital": {"eV": -0.16, "percent_on_the_guest": 1}, "lowest_empty_orbital": {"eV": 1.7, "percent_on_the_guest": 1}}}}}, "structure": {"host": {"relaxed_in": "r²SCAN+rVV10", "relaxed_by": "our DFT code", "cell": {"a": 5.773, "b": 5.773, "c": 11.269, "alpha": 101.96, "beta": 101.63, "gamma": 101.46}, "sites": [["Ge", "2i", 0.1141, 0.2519, 0.1172], ["Ge", "2i", 0.2436, 0.6238, 0.6297], ["Ge", "2i", 0.2426, 0.8629, 0.371], ["Ge", "2i", 0.3783, 0.2491, 0.8775], ["Se", "2i", 0.299, 0.2985, 0.3499], ["S", "2i", 0.1939, 0.2135, 0.657], ["S", "2i", 0.2077, 0.6946, 0.1495], ["S", "2i", 0.2966, 0.8087, 0.8512]], "starting_structure": "an ordered model of a disordered alloy, made by putting other elements into a structure from the Materials Project or the Crystallography Open Database and relaxing it with the learned potential PET-OMat"}, "defect_in_r²SCAN+rVV10": {"supercell_vectors_Å": [[2.353, -11.303, 0.0], [-11.546, -0.059, -0.001], [-3.515, 2.827, -10.665]], "the_16_nearest_atoms_from_the_guest_by_charge_Å": {"-1": [["S", -0.84, 0.66, -2.26], ["S", -0.08, -2.5, 0.16], ["S", 2.42, 0.65, 0.16], ["Ge", 2.69, 0.29, -2.19], ["Ge", 0.29, -2.72, -2.18], ["S", 1.13, -0.96, 3.18], ["S", -1.22, 3.33, 0.0], ["S", -3.51, 0.53, -0.01], ["Ge", -2.24, -0.54, 2.82], ["Ge", -2.4, -2.73, 0.39], ["Ge", 0.07, 2.26, 2.9], ["Ge", 2.19, 2.97, 0.38], ["Ge", -0.9, 3.01, -2.4], ["Ge", -3.14, 0.22, -2.41], ["Se", 2.81, -2.26, -2.06], ["Ge", 3.34, -2.66, 0.39]], "-3": [["Ge", -0.11, 2.07, 1.57], ["Ge", -2.08, -0.3, 1.53], ["S", 0.08, -2.56, -0.47], ["S", 2.54, 0.47, -0.46], ["S", -0.6, 0.45, -2.61], ["S", 1.26, -1.07, 2.8], ["S", -3.45, 0.47, -0.47], ["S", -1.13, 3.29, -0.48], ["Ge", -2.24, -2.85, -0.18], ["Ge", 2.38, 2.81, -0.15], ["S", -2.32, 1.89, 2.46], ["Ge", 2.83, 0.17, -2.79], ["Ge", 0.41, -2.84, -2.8], ["Ge", -0.68, 2.76, -3.0], ["Ge", -2.89, 0.11, -2.98], ["Ge", 3.41, -2.73, -0.14]]}}}, "notes": {"on all the methods": ["Charges from +1 to −3 were calculated, in a supercell of 64 atoms whose images lie 11.5 Å apart. There, at one mean-value k-point, away from Γ, VASP relaxed 107 defect structures with PBEsol, and then, with r²SCAN+rVV10, the best at each charge that the defect held. A relaxation stops, often at its first step in the second functional, once it is predicted to gain under 4 meV more in the first or 8 meV in the second (16 after its first step), and that gain is counted. One that runs out of steps may have up to 50 meV left. The size correction (after Kumagai and Oba) uses a static permittivity of 17 to 21 by axis. Of the structures in PBEsol, 36 began from random distortions on the reported site, at charges of 0, −1 and −3, and 16 of these came to no usable end. Where PBEsol left other forms near the best there, the lowest few were relaxed in r²SCAN+rVV10 too. Last, six in PBEsol began from the best structure of a nearby charge. That stage found no clearly lower state that is counted. Since the first supercell's size can decide between close structures, three more of them, at charges of 0 and −1, were relaxed in r²SCAN+rVV10 in a larger one too. No clearly lower state came of that. After all that, one more structure on the reported site was supplied, since other runs of ours suggested a lower state or a further stable charge. At −3 there was one from an earlier search of ours for the same defect, in PBEsol and r²SCAN. That one was relaxed in r²SCAN+rVV10 in the first supercell and, if it was sound there, in the larger one, which decides. That lowered r²SCAN+rVV10's own state by 0.53 eV at −3. No such find was supplied at other charges, whose changes in the larger supercell stay as they were. Any other site is compared with this one as it was before those finds. Each of three sites of Ge had its own search through the charges. The numbers here are for the site Ge4, on which the defect costs least in r²SCAN+rVV10, to within 0.05 eV, at a charge of −1. Of the four sites that Ge has, only three were calculated.", "The levels on the other sites are only for information, and are from r²SCAN+rVV10's energies in the first supercell, counted from HSE06's valence-band top. On Ge3 it costs 0.12 eV more in mid-gap, and has (0/−1) shallow, about 0.043 eV from the valence-band top by a hydrogen-like model. On Ge1 it costs 0.06 eV more in mid-gap, and has (0/−1) at 0.01 eV.", "Only the nearest neighbours are listed, so longer bonds may be left out.", "An element's sites are numbered in the order in which the structure lists them.", "Every value leaves out spin–orbit coupling, which in r²SCAN+rVV10 hardly changes the host's gap.", "The host was relaxed with its symmetry kept. On a coarser k-mesh that both codes took, VASP's gap with the supercell's PAW files differs from our DFT code's in HSE06 by +0.005 eV (+0.3%), and in DD-RSH-CAM by +0.045 eV (+2.9%). The conduction-band bottom is set by our DFT code's gap, so depths below it from VASP's cells would change by as much against VASP's own.", "DD-RSH-CAM's share of exact exchange comes from the electronic permittivity in r²SCAN, and wasn't made self-consistent. Fitted to the screening in the random-phase approximation on r²SCAN's bands, its inverse range is 1.26 Å⁻¹.", "The search can still miss a lower structure. In 91 settled defects of a random sample, twelve further random starting structures at each charge that they held lowered the least energy at some Fermi level by over 0.1 eV in 11, in r²SCAN's first supercell. The median of those falls was 0.4 eV (17% of the gap), and the largest 1.9 eV. Counting unstable charges too, 27 of 424 states fell by over 0.1 eV. This record's values include no such further random structures.", "To scale any error here, 0.1 eV is 6.2% of this crystal's gap in HSE06. The tests and other runs of ours that the methods' notes cite mostly used earlier builds of the programs."], "on r²SCAN+rVV10": ["Aligned by the mean electrostatic potential, HSE06's valence-band top lies 0.19 eV below r²SCAN+rVV10's, and its conduction-band bottom 0.19 eV above r²SCAN+rVV10's, whose gap is 1.24 eV with the supercell's settings. Unless it is said below, a deep level stays put while those edges move, so its depth changes by that edge's shift.", "With r²SCAN+rVV10, VASP also relaxed the states that are stable or nearly so in a larger supercell, of 144 atoms whose images lie 15.3 Å apart, and corrected them likewise. That changed their energies by −0.08 eV at 0, 0.00 eV at −1 and −0.07 eV at −3. In that cell they and the perfect crystal were last relaxed with four k-points in place of one, which by itself changed their energies by up to 0.02 eV, except that a state with a trapped or a widely spread carrier kept one, and takes that change from a state without it. The results include those changes, while the structures are the first cell's. Any other charge takes the change of the nearest one that was repeated.", "The level (0/−1) is shallow: no deeper state of its hole was found by a search that began in PBEsol, and a hydrogen-like model with a calculated band mass of 1.1 free-electron masses binds it by roughly 0.043 eV. The level (−1/−3) is where those two charges cross, but the charge −2 may be stable between them, since its hole might trap itself in so polar a crystal, and no distortion that would trap it was calculated. The charge of −1 may not be stable at all, since the state at a charge of −2 may lie lower. No positive state was found to be stable in the gap (though the crossing (+1/−1) lies only 0.27 eV inside the valence band).", "At a charge of −1, it has 3 S at 2.50 Å, where Ge had 3 S at 2.44 Å, and lies 0.4 Å off the site. At a charge of −3, it has 2 Ge at 2.60 Å and 3 S at 2.61 to 2.71 Å, where Ge had 3 S at 2.44 Å, and 2 Ge atoms have moved 0.9 Å towards the defect's site.", "At a charge of +1 it or the atoms near it can rearrange, but the best such structure that was found misses being stable by 0.59 eV where it comes nearest: it has 3 S at 2.51 to 2.62 Å and 2 Ge at 2.62 to 2.99 Å, where Ge had 3 S at 2.44 Å (of which 1 S is now 3.56 Å away), and lies 1.2 Å off the site, and one S atom has moved 1.1 Å off its site, and two S have formed a bond of 2.13 Å.", "These energies put the crystal 27 meV per atom above its competing phases of other formulas, which is within the functional's error, so it is taken as level with them, which narrows the chemical potentials' range or fixes them.", "Where Ag has a partly filled d or f shell, its levels are less sure, since r²SCAN misplaces such a shell.", "These further numbers aren't settled. With a calculated band mass of 1.1 free-electron masses, a hydrogen-like model would bind the hole at a charge of −2 by roughly 0.39 eV, though it doesn't hold for so tight an orbit.", "With the Fermi level less than 0.62 eV below the conduction-band bottom its energy is below zero, so it would form until it had pushed the Fermi level back.", "The level (−1/−3) lies inside r²SCAN's own conduction band, and would leave the gap if it moved with that edge to HSE06's.", "The chemical potentials rest on energies at 0 K in r²SCAN+rVV10, by our DFT code, of the elements, the host and any competing phases, each relaxed within its symmetry and searched for lower magnetic states in small cells. Those phases were picked from lists of known and predicted crystals by earlier calculations and learned potentials' estimates, so one may have been missed. Unmeasured cells that seem to be only the host with a little of the guest weren't counted."], "on HSE06": ["Our DFT code then relaxed the perfect cell and six of the defect's structures in HSE06, on the same lattice but without dispersion forces. The perfect cell's atoms moved by up to 0.02 Å, which gained 0.02 eV, and the defect's structures were given the same moves beforehand. The valence-band top and the gap of 1.64 eV are HSE06's by our DFT code for the crystal's own cell, whose atoms were relaxed likewise, but on a k-mesh and with its symmetry kept. That widened the gap by 0.02 eV.", "A carrier is widely spread in the hybrid. In so small a cell such a hole's exchange with itself and the size correction tend to make its level too deep, and it may really be shallow.", "At each structure's end our DFT code searched for a lower electronic state, with the net spin free. The atoms were held in that search, so it can miss a state that is lower only once they have moved. For the states that count it found none more than 0.03 eV lower.", "Last, this hybrid relaxed the defect straight from each supplied structure. At −3 that gave the state that counts, whose gain on relaxing is from there.", "With r²SCAN+rVV10, VASP also relaxed the states that are stable or nearly so in a larger supercell, of 144 atoms whose images lie 15.3 Å apart, and corrected them likewise. That changed their energies by −0.08 eV at 0, 0.00 eV at −1 and −0.07 eV at −3. In that cell they and the perfect crystal were last relaxed with four k-points in place of one, which by itself changed their energies by up to 0.02 eV, except that a state with a trapped or a widely spread carrier kept one, and takes that change from a state without it. HSE06 wasn't run in that cell, and its energies at those charges are given the same changes. Any other charge takes the change of the nearest one that was repeated.", "Whatever that state's energy, the charges −1 and −3 cross 1.63 eV above the valence-band top and 0.01 eV below the conduction-band bottom. The charge of −1 may not be stable at all, since the state at a charge of −2 may lie lower. No positive state was found to be stable in the gap.", "Counting from the valence-band top, the study from r²SCAN+rVV10's energies, in HSE06's gap of 1.62 eV on r²SCAN's structure, has (0/−1) shallow, about 0.043 eV from the valence-band top by a hydrogen-like model; (−1/−3) unsettled at 1.50 eV.", "At a charge of −1, it has 3 S at 2.50 Å, where Ge had 3 S at 2.43 Å, and lies 0.4 Å off the site. At a charge of 0, with one unpaired electron, it has 4 S at 2.57 to 3.06 Å and 1 Ge at 3.11 Å, where Ge had 3 S at 2.43 Å, and lies 0.4 Å off the site. At a charge of −3, it has 3 S at 2.61 to 2.71 Å and 2 Ge at 2.63 Å, where Ge had 3 S at 2.43 Å, and 2 Ge atoms have moved 0.9 Å towards the defect's site.", "At a charge of +1 it can rearrange, but the best such structure that was found misses being stable by 0.52 eV where it comes nearest: it has 3 S at 2.53 to 2.62 Å and 2 Ge at 2.66 to 3.04 Å, where Ge had 3 S at 2.43 Å (of which 1 S is now 3.56 Å away), and lies 1.2 Å off the site, and one S atom has moved 1.1 Å off its site, and two S have formed a bond of 2.11 Å.", "The defect's own relaxation in HSE06 gained 0.02 eV at +1, 0.04 eV at 0, 0.01 eV at −1 and 0.47 eV at −3. At a charge of 0 a carrier has a wide orbital, which in so small a cell gains up to 0.09 eV too much by exchange with itself, so it may be bound that much less.", "Where Ag has a partly filled d or f shell, its levels are less sure, since its starting structures and spins come mostly from semilocal functionals, and a hybrid too can misplace such a shell.", "These further numbers aren't settled. Another state at a charge of 0 isn't counted, since some of the charge is in a band. If it is counted, then by HSE06's own states, at +1, 0, −1 and −3, (0/−1) lies 0.12 eV above the valence-band top. The energy of so spread a hole depends on the cell. At its one k-point, the perfect crystal's highest filled level lies 0.21 eV below the valence-band top, and the hole gains up to 0.09 eV by exchange with itself."], "on DD-RSH-CAM": ["Our DFT code then relaxed the perfect cell and six of the defect's structures in DD-RSH-CAM, on the same lattice but without dispersion forces. The perfect cell's atoms moved by up to 0.01 Å, which gained 0.01 eV, and the defect's structures were given the same moves beforehand. The valence-band top and the gap of 1.57 eV are DD-RSH-CAM's by our DFT code for the crystal's own cell, whose atoms were relaxed likewise, but on a k-mesh and with its symmetry kept. That widened the gap by 0.01 eV. DD-RSH-CAM's share of exact exchange falls from 100% at short range to 9% at long range, which is the inverse of the crystal's electronic permittivity, and is half way between at 0.4 Å.", "At each structure's end our DFT code searched for a lower electronic state, with the net spin free. The atoms were held in that search, so it can miss a state that is lower only once they have moved. For the states that count it found none more than 0.03 eV lower.", "Last, this hybrid relaxed the defect straight from each supplied structure. At −3 that gave the state that counts, whose gain on relaxing is from there.", "With r²SCAN+rVV10, VASP also relaxed the states that are stable or nearly so in a larger supercell, of 144 atoms whose images lie 15.3 Å apart, and corrected them likewise. That changed their energies by −0.08 eV at 0, 0.00 eV at −1 and −0.07 eV at −3. In that cell they and the perfect crystal were last relaxed with four k-points in place of one, which by itself changed their energies by up to 0.02 eV, except that a state with a trapped or a widely spread carrier kept one, and takes that change from a state without it. DD-RSH-CAM wasn't run in that cell, and its energies at those charges are given the same changes. Any other charge takes the change of the nearest one that was repeated.", "As the Fermi level rises through the gap, the defect's charge goes from 0 to −1. (0/−1) is shallow: no deeper state of its hole was found, and a hydrogen-like model with a calculated band mass of 1.1 free-electron masses binds it by roughly 0.043 eV. No positive state was found to be stable in the gap (though the crossing (+1/−1) lies only 0.21 eV inside the valence band).", "Counting from the valence-band top, the study from r²SCAN+rVV10's energies, in HSE06's gap of 1.6 eV, has (0/−1) shallow, about 0.043 eV from the valence-band top by a hydrogen-like model; (−1/−3) unsettled at 1.50 eV.", "At a charge of −1, it has 3 S at 2.53 Å, where Ge had 3 S at 2.44 Å, and lies 0.3 Å off the site.", "At a charge of −3 it can rearrange, but the best such structure that was found misses being stable by 0.12 eV where it comes nearest: it has 3 S at 2.62 to 2.73 Å and 2 Ge at 2.66 Å, where Ge had 3 S at 2.44 Å, and 2 Ge atoms have moved 0.9 Å towards the defect's site.", "In DD-RSH-CAM some of the charge is in a band at a charge of 0, so that state is left out.", "The defect's own relaxation in DD-RSH-CAM gained 0.03 eV at +1, 0.03 eV at −1 and 0.48 eV at −3.", "Where Ag has a partly filled d or f shell, its levels are less sure, since its starting structures and spins come mostly from semilocal functionals, and a hybrid too can misplace such a shell.", "These further numbers aren't settled. A state at a charge of 0 isn't counted, since some of the charge is in a band. If it is counted, then by DD-RSH-CAM's own states, at +1, 0, −1 and −3, (0/−1) lies 0.19 eV above the valence-band top. The energy of so spread a hole depends on the cell. At its one k-point, the perfect crystal's highest filled level lies 0.20 eV below the valence-band top, and the hole gains up to 0.15 eV by exchange with itself.", "A shallow level's depth isn't the hybrid's own, since the model takes the mass and permittivity that the study in r²SCAN used."]}, "run_times": ["HSE06 single point, with a search for lower states, in our DFT code (64 atoms): 227 s on 8 vCPUs (AMD EPYC).", "HSE06 relaxation, with a search for lower states, in our DFT code, 8 runs (64 atoms): 441 to 1,563 s each on 8 vCPUs (AMD EPYC, Intel Xeon).", "HSE06 band edges of the host in our DFT code, 2 runs (16 atoms): 45 to 98 s each on 16 vCPUs (Intel Xeon).", "HSE06 relaxation of the host's own cell in our DFT code (16 atoms): 64 s on 8 vCPUs (Intel Xeon).", "DD-RSH-CAM single point, with a search for lower states, in our DFT code (64 atoms): 594 s on 8 vCPUs (Intel Xeon).", "DD-RSH-CAM relaxation, with a search for lower states, in our DFT code, 8 runs (64 atoms): 344 to 1,977 s each on 8 vCPUs (AMD EPYC, Intel Xeon).", "DD-RSH-CAM band edges of the host in our DFT code, 2 runs (16 atoms): 66 to 135 s each on 16 vCPUs (Intel Xeon).", "DD-RSH-CAM relaxation of the host's own cell in our DFT code (16 atoms): 215 s on 8 vCPUs (Intel Xeon).", "HSE06 single point of a reference in our DFT code, 2 runs (1 to 2 atoms): 9 to 20 s each on 8 vCPUs (AMD EPYC).", "r²SCAN+rVV10 single point, with a search for lower states, in our DFT code, 3 runs (64 atoms): 45 to 146 s each on 8 vCPUs (AMD EPYC, Intel Xeon).", "r²SCAN+rVV10 single point of a reference in our DFT code, 2 runs (1 to 2 atoms): 3 to 4 s each on 8 vCPUs (AMD EPYC)."]}